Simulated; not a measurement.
{"what": "The passage of one Ar atom from the gas through graphene with a divacancy.", "series": ["Gases through graphene with a divacancy (the gas changes)", "Ar through openings in graphene (the opening changes)", "Ar through sheets with a divacancy (the sheet changes)"], "method": "Plane-wave PAW DFT in VASP 6.6.1, with Gaussian smearing of 0.05 eV, and a correction of the energy for the cell's dipole. Structures, and every value that names no other method, are from r²SCAN+rVV10 on a shifted 2×2 k-mesh, at its own lattice constant. Structures, paths and vibrations are on quicker settings (450 eV, coarser grids and softer datasets), and the values under energies are single points at 500 eV. At each minimum and top the next lower total moment was tried too. So was the next higher, if the free guest and the empty sheet have that much, if moments were opposed, or if the gap for turning a spin was under 1.2 eV. Where a low-lying state had two or more unpaired electrons on separate atoms, one start with those opposed was tried as well. The values of HSE06+D3(BJ), rev-vdW-DF2, RPBE+D3(0) are single points at those structures, from r²SCAN+rVV10's lowest spin state and any of another total within 0.4 eV, and not their own minima or saddles. D3 is added by the library dftd3, with no three-body term. Each value under energies includes the change that r²SCAN+rVV10 gave on a shifted 4×4 k-mesh. The periodic cell is neutral, with one guest, and the sheet free-standing, with no substrate or field. Spin is collinear, with no spin–orbit coupling. Energies are static, with no zero-point or thermal terms, except where they say so.", "search": "The learned potential PET-MAD-S 1.6 proposed the structures. It relaxed the gas from 36 random places and turns within the sheet, each at a fixed height and within 2.1 Å of the defect's middle, and from ten above it. From 1 of the lowest of those in which the gas and the sheet stayed whole, it pulled the gas out to both sides, which gave 1 whole way through. r²SCAN+rVV10 followed the lowest from end to end, by our own optimiser: each image was relaxed across the path, with a spring to its proposed place, and the saddles of any highest humps were then converged with no spring. A saddle's order was tested only in the gas's own vibrations. Minima were relaxed in r²SCAN+rVV10 with every atom free and the cell fixed. No way was tried on which the gas comes out in pieces or changes atoms with the sheet, and reactions weren't searched for, so a lower route or minimum may exist.", "lab_check": "This kind missed four of its five marks against measurements, in r²SCAN+rVV10, one of them only for want of two rates. The barriers out of bilayer silica's cage for Ar, Kr and Xe are 1% under, 11% over and 22% over those that we infer from release temperatures on Ru (Zhong et al., Adv. Funct. Mater. 29, 1806583), so their rise from Ar to Xe is 57% too steep. Ten wells on graphene are 19% deeper in all than values scaled from graphite's, and neon's twice as deep. Three wells' heights are within 4%. Of twelve measured limits on rates through perfect sheets, ten are met, and for two we have no rate. We found no measured barrier for a known vacancy, boundary or hole, so those are unchecked.", "known_errors": "The search can miss a lower path or minimum. Eight random cases were searched again, harder and from another seed: seven gave the same within 2 meV, and one a top 16% higher. In cells 1.8 times as large, three cases on graphene and h-BN had tops and wells within 7%. The other functionals are at the main one's lattice constant, so part of their spread is strain. In graphene and h-BN, RPBE gains about 0.8 eV for each Å by which the sheet's bonds lengthen in all, which can be most of a low barrier, and rev-vdW-DF2 a third of that. On the chalcogenides that turns the relaxations' noise into up to 0.01 eV, or all of helium's well. ", "definitions": "Energies count from the free, relaxed gas and the empty sheet, unless they say otherwise. The path runs from above the sheet to below it. A height is that of the gas's centre of mass over the sheet's middle plane, as that lies about the opening. A well is a minimum in which the gas is whole, and none of its atoms lies within 1.2 times their covalent radii's sum of one of the sheet's. A minimum that fails that test counts as bonded, but for a noble gas's. The energy that is simply called the well's is that of the lowest before the path's first hump, or where the faces are alike, of any deeper one after its last, whose mirror image would come first. One within the opening is any between the first and last humps, and can lie outside the sheet. The contacts are the shortest, and the tightest for the atoms' covalent radii, and needn't be whole shells. An element's widening is the mean move, away from the gas and within the sheet's plane, of its atom that is nearest to the gas and any up to 0.3 Å further.", "empty_sheet": {"cell": "C70", "lattice_constant_A": 2.456, "faces_are_alike": true, "widest_straight_channel_radius_to_the_nuclei_A": 1.77, "buckling_A": 0.0, "cell_moment_muB": 0, "about": "It was relaxed from the lowest form that an earlier search, in our DFT code, had found from starts near the plain cut. One whose atoms have hopped to other sites could be lower.", "largest_move_as_the_opening_relaxed_A": 0.34}, "free_gas": {"moment_muB": 0}, "outcome": "The top isn't a saddle, but the lowest point nearby at which the states of 0 and 2 μB cross in r²SCAN+rVV10, so this path changes its total spin there, and no rate is given. Only those two were calculated there. Each functional's energy is the mean of the two, with the weights at which r²SCAN+rVV10's forces cancel, and the top's moments, gaps and charge are those of the state of 2 μB. ", "energies": {"top_over_the_free_gas_eV": {"r²SCAN+rVV10": 7.22, "HSE06+D3(BJ)": 7.59, "rev-vdW-DF2": 7.44, "RPBE+D3(0)": 8.0}, "well_over_the_free_gas_eV": {"r²SCAN+rVV10": -0.11, "HSE06+D3(BJ)": -0.101, "rev-vdW-DF2": -0.098, "RPBE+D3(0)": -0.08}, "top_over_the_well_eV": {"r²SCAN+rVV10": 7.33, "HSE06+D3(BJ)": 7.69, "rev-vdW-DF2": 7.54, "RPBE+D3(0)": 8.08}}, "well_before_the_top": {"height_A": 3.14, "from_the_axis_A": 0.03, "closest_contacts_A": ["Ar to C 3.59", "Ar to C 3.60", "Ar to C 3.62", "Ar to C 3.62", "Ar to C 3.85", "Ar to C 3.86"], "bader_charge_e": -0.01, "largest_move_of_a_sheet_atom_A": 0.01, "cell_moment_muB": 0}, "top_of_the_path": {"height_A": 0.18, "from_the_axis_A": 0.05, "closest_contacts_A": ["Ar to C 2.01", "Ar to C 2.03", "Ar to C 2.23", "Ar to C 2.24"], "bader_charge_e": 0.24, "widening_A": {"C": 0.27}, "largest_move_of_a_sheet_atom_A": 0.99, "sheet_bonds_opened": ["C–C from 1.80 to 2.99 Å", "C–C from 1.80 to 3.02 Å"], "cell_moment_muB": {"r²SCAN+rVV10": 2.0, "HSE06+D3(BJ)": 2.0, "rev-vdW-DF2": 2.0, "RPBE+D3(0)": 2.0}, "energy_of_deforming_the_sheet_alone_eV": 3.68}, "path": {"about": "In r²SCAN+rVV10 on the quicker settings and the coarser mesh, with the smearing's entropy. Here energies count from the first image, in which the gas is already near the sheet, at about -0.10 eV from the free gas. The images include the saddles that were climbed. The others are only roughly relaxed, on springs, and can lie a few per cent over those. Of two humps that mirror each other only one was climbed.", "images_height_A": [3.01, 2.63, 2.24, 1.88, 1.55, 1.25, 0.95, 0.6, 0.18, -0.1, -0.41, -0.83, -0.96, -1.15, -1.46, -1.57, -1.91, -2.26, -2.62, -3.0], "images_eV": [0.0, 0.09, 0.47, 1.41, 3.13, 5.24, 6.02, 7.09, 7.36, 7.33, 7.32, 6.7, 6.63, 6.09, 4.41, 3.02, 1.26, 0.42, 0.09, 0.0], "images_cell_moment_muB": [0.0, 0.0, 0.0, 0.0, 0.0, 0.0, 0.0, 0.0, 2.0, 2.0, 2.0, 0.0, 2.0, 0.0, 0.0, 0.0, 0.0, 0.0, 0.0, 0.0], "saddles": [{"height_A": 0.18, "eV": 7.36, "is_a_crossing_of_the_states_of_muB": [0]}]}, "structures": {"about": "Cartesian positions in Å, from r²SCAN+rVV10, of the guest and then of 24 of the sheet's atoms about its way.", "cell": [[14.737, 0.0, 0.0], [-7.368, 12.762, 0.0], [0.0, 0.0, 14.0]], "empty": ["C -1.94 2.46 0.00", "C -0.87 1.54 0.00", "C -1.89 3.87 0.00", "C 1.89 -3.87 0.00", "C 0.87 -1.54 0.00", "C 1.94 -2.46 0.00", "C 1.77 0.02 0.00", "C 3.10 -0.45 0.00", "C 0.43 2.20 0.00", "C 1.69 1.47 0.00", "C -0.64 4.52 0.00", "C 0.53 3.72 0.00", "C 3.20 -1.85 0.00", "C 4.29 0.30 0.00", "C 2.95 2.32 0.00", "C 4.24 1.71 0.00", "C -4.29 -0.30 0.00", "C -2.95 -2.32 0.00", "C -3.10 0.45 0.00", "C -1.77 -0.02 0.00", "C -3.20 1.85 0.00", "C -0.53 -3.72 0.00", "C -1.69 -1.47 0.00", "C -0.43 -2.20 0.00"], "well_before_the_top": ["Ar 0.03 0.00 3.14", "C -1.94 2.46 0.00", "C -0.87 1.54 0.00", "C -1.89 3.87 0.00", "C 1.89 -3.87 0.00", "C 0.87 -1.54 0.00", "C 1.94 -2.46 0.00", "C 1.77 0.02 -0.01", "C 3.10 -0.45 0.00", "C 0.43 2.20 0.00", "C 1.69 1.47 0.00", "C -0.64 4.52 0.00", "C 0.53 3.72 0.00", "C 3.20 -1.85 0.00", "C 4.29 0.30 0.00", "C 2.95 2.32 0.00", "C 4.24 1.71 0.00", "C -4.29 -0.30 0.00", "C -2.95 -2.32 0.00", "C -3.10 0.45 0.00", "C -1.77 -0.02 0.00", "C -3.20 1.85 0.00", "C -0.53 -3.72 0.00", "C -1.69 -1.47 0.00", "C -0.43 -2.20 0.00"], "top_of_the_path": ["Ar 0.04 0.01 0.25", "C -1.81 2.48 0.02", "C -0.56 1.90 -0.20", "C -1.83 3.91 -0.08", "C 1.83 -3.91 0.14", "C 0.59 -1.91 0.50", "C 1.82 -2.48 0.16", "C 2.02 0.46 -0.69", "C 3.09 -0.34 -0.36", "C 0.63 2.54 -0.45", "C 1.90 1.83 -0.59", "C -0.61 4.63 -0.22", "C 0.63 3.95 -0.37", "C 3.04 -1.76 -0.11", "C 4.33 0.37 -0.29", "C 3.12 2.53 -0.44", "C 4.33 1.79 -0.34", "C -4.33 -0.37 0.31", "C -3.12 -2.53 0.42", "C -3.10 0.34 0.47", "C -2.06 -0.48 0.83", "C -3.04 1.76 0.25", "C -0.63 -3.95 0.37", "C -1.91 -1.84 0.68", "C -0.63 -2.55 0.58"]}, "run_times": ["r²SCAN+rVV10 relaxations of the perfect sheet's unit in VASP, at eight lattice constants (2 atoms): 292 s on 8 vCPUs (AMD EPYC).", "r²SCAN+rVV10 relaxation in VASP, with any trials of other spin states, 5 runs (70 to 71 atoms): 917 to 2,563 s each on 16 vCPUs (AMD EPYC, Intel Xeon).", "a search for resting places and paths, by the learned potential PET-MAD-S 1.6 (71 atoms): 379 s on 8 vCPUs (AMD EPYC).", "r²SCAN+rVV10 relaxation of one image across its path, in VASP, 35 runs (71 atoms): 308 to 10,370 s each on 16 vCPUs (AMD EPYC, Intel Xeon).", "r²SCAN+rVV10 search for a saddle in VASP, with the guest's vibrations and any trials of other spin states there, 2 runs (71 atoms): 10,786 to 20,973 s each on 16 vCPUs (AMD EPYC).", "r²SCAN+rVV10 search for the lowest crossing of two spin states, in VASP, 3 runs (71 atoms): 10,567 to 18,745 s each on 16 vCPUs (AMD EPYC, Intel Xeon).", "single points in VASP, with any trials of other spin states, by r²SCAN+rVV10, rev-vdW-DF2, RPBE+D3(0), 4 runs (70 to 71 atoms): 2,053 to 7,383 s each on 16 vCPUs (AMD EPYC, Intel Xeon).", "single points in VASP, with any trials of other spin states, by r²SCAN+rVV10, HSE06+D3(BJ), 4 runs (70 to 71 atoms): 1,377 to 2,714 s each on 32 vCPUs (AMD EPYC).", "single points in VASP, with any trials of other spin states, by r²SCAN+rVV10 (70 atoms): 5,491 s on 16 vCPUs (Intel Xeon).", "single points in VASP, with any trials of other spin states, by r²SCAN+rVV10, rev-vdW-DF2, RPBE+D3(0) (1 atoms): 249 s on 8 vCPUs (AMD EPYC).", "single points in VASP, with any trials of other spin states, by r²SCAN+rVV10, HSE06+D3(BJ) (1 atoms): 208 s on 8 vCPUs (AMD EPYC).", "single points in VASP, with any trials of other spin states, by r²SCAN+rVV10 (1 atoms): 88 s on 8 vCPUs (AMD EPYC)."]}